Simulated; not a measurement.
{"series": "Kinks in the step along [011] on Cu(100)", "what_changes": "the kinks' spacing", "about": "These values are gathered from the members' own records, and the series may have further members that aren't given here. A pair of members is compared in the methods that have both. The methods disagree on it if two put it in opposite orders, each by more than any stated margin, and it's otherwise too close to tell if one is within that margin. Signs are counted likewise. A percentage is null where the mean size is within the margin. Agreement between methods doesn't show that they're right.", "quantities": [{"quantity": "the kink's energy, in meV", "methods_and_checks": ["Single points in VASP on PBEsol's structures, each stretched to the method's own bulk lattice, at 0 K and with no reconstruction. The slabs are about 12.5 Å thick, with 0.3 eV of smearing. The method missed our check against ten measured kink energies: r²SCAN+rVV10 was within about 35% on Cu, Ag and Ni, up to 53% high on Pt, and far off on Pb. It was far off on TiN too, in a comparison that isn't like for like."], "members": [{"member": "7.6 Å", "note": "A numerical check moves PBEsol's 140 meV by 15 meV, so the values may be off by about as much.", "r²SCAN+rVV10": 138.0, "PBEsol": 140.0, "RPBE": 105.0, "LDA": 150.0}, {"member": "10.1 Å", "r²SCAN+rVV10": 146.0, "PBEsol": 143.0, "RPBE": 110.0, "LDA": 159.0}], "agreement": {"margin": 15.0, "all methods": {"on_each_member's_sign": {"agree": 2, "disagree": 0}, "on_each_pair's_order": {"agree": 0, "disagree": 0, "too_close_to_tell": 1}}, "PBEsol against r²SCAN+rVV10": {"on_each_member's_sign": {"agree": 2, "disagree": 0}, "on_each_pair's_order": {"agree": 0, "disagree": 0, "too_close_to_tell": 1}, "mean_difference": -0.5, "mean_absolute_difference_as_percent_of_the_mean_size": 1.8, "mean_absolute_difference_in_changes_between_members_as_percent_of_their_mean_size": null}, "RPBE against r²SCAN+rVV10": {"on_each_member's_sign": {"agree": 2, "disagree": 0}, "on_each_pair's_order": {"agree": 0, "disagree": 0, "too_close_to_tell": 1}, "mean_difference": -34.5, "mean_absolute_difference_as_percent_of_the_mean_size": 24.3, "mean_absolute_difference_in_changes_between_members_as_percent_of_their_mean_size": null}, "LDA against r²SCAN+rVV10": {"on_each_member's_sign": {"agree": 2, "disagree": 0}, "on_each_pair's_order": {"agree": 0, "disagree": 0, "too_close_to_tell": 1}, "mean_difference": 12.5, "mean_absolute_difference_as_percent_of_the_mean_size": 8.8, "mean_absolute_difference_in_changes_between_members_as_percent_of_their_mean_size": null}}}]}